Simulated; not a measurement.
{"conductor": "TiSi2 (C54)", "space_group": "Fddd (70)", "shape": "a free-standing wire along [010]", "atoms_in_the_bare_cut's_repeat": "Ti14Si28", "nominal_diameter_nm_at_r²SCAN's_lattice": 0.95, "series": ["The wires of TiSi2 (C54) along [010]"], "about": "The ballistic conductance counts the channels that are open along the current, with the atoms at rest. It's the most that this perfect periodic structure could pass, with ideal contacts, and isn't a resistivity: a real line conducts far less once it's longer than a mean free path, and roughness can scatter its surface's states most.", "method": "Plane-wave PAW DFT in VASP, in r²SCAN, PBEsol and RPBE, at 450 eV, with the datasets Si and Ti_pv, about 11 Å of vacuum and no dipole correction. The structure is r²SCAN's, and in PBEsol and RPBE it's scaled evenly to that method's own bulk volume, without being relaxed again. The self-consistent run, which gives the work function, has a Gaussian smearing of 0.06 eV, and k-points that span 60 Å or more. In its fixed potential we took the bands and their slopes at 24 k-points in r²SCAN, on a mesh that is 3 times as fine near the Fermi level. Our own script then continued each level linearly across its cell of that mesh, found the chemical potential at 300 K, and averaged the number of open channels over the electrons' energies. The bulk's values are calculated likewise, along the same direction. The nominal diameter and cross-section are those of a cylinder that holds the conductor's atoms at the bulk's mean volume for an atom. The excess energy is at 0 K, over as much of the bulk crystal as its atoms make. 1 fΩ m² is 10⁻¹⁵ Ω m², and one quantum is 77.5 µS.", "structure_found_by": "Of the round cuts of about this diameter through the crystal, we took the one that breaks the fewest bonds for its girth and keeps near the formula, by a count of bonds and not by DFT. It keeps r²SCAN's bulk lattice along its axis, in the shortest repeat. PBEsol relaxed all its atoms, both as cut and from a shaken start with no symmetry. The shaken one ended no lower, to within 11 meV, so r²SCAN then relaxed the other. Longer repeats and other packings weren't searched, so it needn't be the lowest form, and a real wire might reconstruct or break up. r²SCAN's relaxation has 0.1 eV of smearing, and k-points that span 40 Å or more. With those it also tried a start with parallel moments and one with mixed signs. No moment of 0.1 μB stayed that lowers the cell by 3 meV, so the final runs start with no spin.", "tests": "Our sums gave free electrons' exact conductance within 1% in one, two and three dimensions, but they can miscount at a node or a small gap, usually upwards, unless the mesh there is very fine. Several metals' bulk conductances are within about 1% of those that a second code, our DFT code, gave by another method, and CoSi's and CuAl2's within 3%. A finer mesh moved most tested bulks' by at most about 1%. In six wires, of Cu, Ru, Mo, NiAl, CoSi and NbAs, a cutoff of 600 eV, 5 Å more vacuum or denser k-points in the self-consistent run moved r²SCAN's conductance by at most 1.3%, its excess energy by 0.2% and its work function by 0.09 eV (2%). Two other settings matter more. ", "lab_check": "The conductance hasn't been checked against measurements. The work functions missed our check, on 24 clean faces of ten elements, in films of 1.5 nm or more, against Derry, Kern and Worth's recommended values (as arXiv:1902.07811 quotes them). On average r²SCAN's were 0.28 eV (5.9%) off, PBEsol's 0.20 eV (4.2%) and RPBE's 0.41 eV (8.7%), mostly too low, where our mark was 5%. Their changes between faces were 38 to 43% off, against a mark of 35%, though about 89% had the right sign.", "doubts": ["Some of these results are doubtful; see the notes after them."], "results": {"r²SCAN": {"ballistic_conductance_along": {"[010]": {"in_quanta_of_2e2_over_h": 3.33, "per_area_of_the_cross_section_per_fOhm_m2": 0.362, "the_bulk's_per_fOhm_m2": 0.594, "over_the_bulk's": 0.609, "quanta_with_the_chemical_potential_shifted_by_eV": {"-0.2": 2.8, "-0.1": 2.65, "+0.1": 3.08, "+0.2": 3.15}, "conductivity_over_the_bulk's_if_all_states_had_one_lifetime": 0.219}}, "density_of_states_at_the_chemical_potential_per_eV_and_atom_of_the_conductor": 0.5, "the_bulk's_density_of_states": 0.356, "work_function_eV": 3.91, "excess_energy_eV_per_atom": 0.705, "excess_energy_per_nominal_surface_J_m2": 1.93}, "PBEsol": {"lengths_scaled_by": 0.9958, "ballistic_conductance_along": {"[010]": {"in_quanta_of_2e2_over_h": 3.64, "per_area_of_the_cross_section_per_fOhm_m2": 0.398, "the_bulk's_per_fOhm_m2": 0.597, "over_the_bulk's": 0.667, "quanta_with_the_chemical_potential_shifted_by_eV": {"-0.2": 2.98, "-0.1": 2.93, "+0.1": 3.45, "+0.2": 3.09}, "conductivity_over_the_bulk's_if_all_states_had_one_lifetime": 0.253}}, "density_of_states_at_the_chemical_potential_per_eV_and_atom_of_the_conductor": 0.537, "the_bulk's_density_of_states": 0.38, "work_function_eV": 3.94, "excess_energy_eV_per_atom": 0.772, "excess_energy_per_nominal_surface_J_m2": 2.12}, "RPBE": {"lengths_scaled_by": 1.0101, "ballistic_conductance_along": {"[010]": {"in_quanta_of_2e2_over_h": 3.49, "per_area_of_the_cross_section_per_fOhm_m2": 0.372, "the_bulk's_per_fOhm_m2": 0.585, "over_the_bulk's": 0.635, "quanta_with_the_chemical_potential_shifted_by_eV": {"-0.2": 2.66, "-0.1": 2.92, "+0.1": 3.41, "+0.2": 2.81}, "conductivity_over_the_bulk's_if_all_states_had_one_lifetime": 0.228}}, "density_of_states_at_the_chemical_potential_per_eV_and_atom_of_the_conductor": 0.565, "the_bulk's_density_of_states": 0.397, "work_function_eV": 3.8, "excess_energy_eV_per_atom": 0.621, "excess_energy_per_nominal_surface_J_m2": 1.66}}, "agreement_on_the_conductance_per_area": {"[010]": {"range_across_methods_as_percent_of_their_mean": 10, "it_is": "below the bulk's in every method"}}, "inside_the_wire": {"about": "In r²SCAN. The shares of the conductance along [010] weigh each state by its projections on the atoms' spheres, which favour d orbitals.", "a_bond_joins_atoms_of_the_ideal_cut_within_A": 3.06, "percent_of_the_bulk's_bonds_lost": 26, "mean_change_in_a_bond's_length_percent": -1.1, "widest_distance_across_between_nuclei_A": 9.0, "percent_of_atoms_that_lost_a_bond": 71, "percent_of_the_conductance_on_those": 81}, "structure_in_r²SCAN": {"repeat_A": [[8.2338, 0.0, 0.0]], "currents'_directions": {"[010]": [1.0, 0.0, 0.0]}, "atoms_A": [["Ti", 4.117, 3.702, 8.617], ["Si", 1.267, 3.851, 8.626], ["Si", 6.966, 3.851, 8.609], ["Ti", 0.0, 6.248, 8.617], ["Si", 5.384, 6.099, 8.609], ["Si", 2.849, 6.099, 8.626], ["Si", 0.751, 4.982, 6.531], ["Si", 3.366, 4.969, 6.53], ["Ti", 6.175, 4.975, 6.503], ["Ti", 2.058, 4.975, 10.73], ["Si", 4.868, 4.968, 10.703], ["Si", 7.483, 4.981, 10.703], ["Ti", 2.032, 2.584, 6.607], ["Si", 4.599, 2.74, 6.209], ["Si", 7.665, 2.556, 6.432], ["Ti", 6.202, 2.583, 10.626], ["Si", 0.569, 2.556, 10.802], ["Si", 3.635, 2.74, 11.025], ["Ti", 0.0, 1.501, 8.617], ["Si", 5.82, 1.758, 8.05], ["Si", 2.414, 1.758, 9.184], ["Si", 4.686, 7.394, 6.431], ["Si", 7.751, 7.21, 6.209], ["Ti", 2.085, 7.367, 6.607], ["Si", 0.482, 7.21, 11.025], ["Si", 3.548, 7.394, 10.802], ["Ti", 6.148, 7.366, 10.626], ["Ti", 4.117, 8.449, 8.617], ["Si", 1.703, 8.192, 9.184], ["Si", 6.531, 8.192, 8.05], ["Ti", -0.006, 3.883, 4.445], ["Ti", 0.006, 3.882, 12.789], ["Si", 5.595, 3.861, 4.255], ["Si", 5.497, 3.88, 12.749], ["Si", 2.737, 3.881, 4.485], ["Si", 2.639, 3.861, 12.979], ["Ti", 4.123, 6.068, 4.445], ["Ti", 4.111, 6.067, 12.789], ["Si", 1.38, 6.07, 4.485], ["Si", 1.478, 6.089, 12.979], ["Si", 6.756, 6.089, 4.255], ["Si", 6.854, 6.069, 12.749]]}, "notes_on_the_results": {"doubts": ["An atom moved by 0.8 Å from the ideal cut, so this has partly rebuilt itself, and may no longer have the named faces or the crystal's packing."]}, "run_times": ["r²SCAN relaxation of a bulk crystal, in VASP, 2 runs (6 atoms): 101 to 345 s each on 16 vCPUs (AMD EPYC).", "r²SCAN bands of a bulk crystal, in VASP (6 atoms): 865 s on 32 vCPUs (AMD EPYC).", "PBEsol relaxation of a bulk crystal, in VASP, 2 runs (6 atoms): 52 to 232 s each on 16 vCPUs (AMD EPYC).", "PBEsol bands of a bulk crystal, in VASP (6 atoms): 338 s on 32 vCPUs (Intel Xeon).", "RPBE relaxation of a bulk crystal, in VASP, 2 runs (6 atoms): 48 to 154 s each on 16 vCPUs (AMD EPYC).", "RPBE bands of a bulk crystal, in VASP (6 atoms): 447 s on 32 vCPUs (AMD EPYC).", "PBEsol relaxation of a wire, in VASP, 2 runs (42 atoms): 2,036 to 2,316 s each on 32 vCPUs (AMD EPYC).", "r²SCAN relaxation of a wire, in VASP (42 atoms): 1,050 s on 32 vCPUs (Intel Xeon).", "r²SCAN single point of a wire, in VASP, 2 runs (42 atoms): 650 to 775 s each on 32 vCPUs (AMD EPYC, Intel Xeon).", "r²SCAN bands of a wire, in VASP (42 atoms): 4,700 s on 32 vCPUs (AMD EPYC).", "r²SCAN single point of a bulk crystal, in VASP (6 atoms): 210 s on 16 vCPUs (Intel Xeon).", "PBEsol bands of a wire, in VASP (42 atoms): 1,950 s on 32 vCPUs (Intel Xeon).", "PBEsol single point of a bulk crystal, in VASP (6 atoms): 217 s on 16 vCPUs (AMD EPYC).", "RPBE bands of a wire, in VASP (42 atoms): 1,893 s on 32 vCPUs (Intel Xeon).", "RPBE single point of a bulk crystal, in VASP (6 atoms): 117 s on 16 vCPUs (AMD EPYC)."]}